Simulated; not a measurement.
{"formula": "Al2Po3", "space_group": "Imm2", "property": "refractive index and optical absorption", "method": {"name": "r²SCAN with spin–orbit coupling, by independent particles, with the shift that would give HSE06's gap without the coupling, and without excitons, local fields or phonons", "program": "dft", "known_error": "In our tests it missed 15 measured gaps of compounds of Tl, Pb or Bi by 0.4 eV on average, mostly too low, and eight refractive indices were 4% too high."}, "notes": ["Each transition is smeared by 0.1 eV, which limits how well an onset is placed.", "The remaining notes are on the crystal's structure and ground state.", "Nearly all the compounds of Po from which the hull is built are copies of like elements' compounds, so a missing competing phase is likelier than usual.", "The ground state's two gaps alone don't show whether spin–orbit coupling has inverted the bands.", "Without spin–orbit coupling, the gap in r²SCAN+rVV10 of a compound of Pb, Bi or Po can be far wider than the real one, as it is in PbTe and Bi₂Te₃.", "With spin–orbit coupling a gap in r²SCAN+rVV10 is usually too narrow, unless the bands are inverted, so it needn't be nearer the real one than the gap without."], "caution": "Some of these results are doubtful; see the notes after them.", "values": {"refractive_index_at_long_wavelengths": 3.37, "electronic_permittivity": 11.3, "refractive_index_at_589_nm": 3.57, "refractive_index_at_589_nm_by_polarisation": {"along a": 3.51, "along b": 3.68, "along c": 3.52}, "birefringence_at_long_wavelengths": 0.115, "birefringence_at_589_nm": 0.177, "abbe_number": null, "onset_of_direct_absorption_at_1_per_μm_eV": 0.64, "onset_above_band_gap_eV": 0.28, "onset_of_direct_absorption_at_10_per_μm_eV": 1.85, "direct_absorption_at_589_nm_per_μm": 18, "efficiency_of_an_ideal_solar_cell_0.5_μm_thick_by_direct_absorption_percent": 7.1}, "structure": {"cell": {"a": 4.293, "b": 12.948, "c": 6.23}, "sites": [["Al", "4d", 0, 0.1613, 0], ["Po", "2a", 0, 0, 0.2631], ["Po", "4d", 0, 0.3463, 0.2176]], "relaxed_in": "r²SCAN+rVV10", "starting_structure": "a guess, made by putting other elements into another crystal's structure, with its cell estimated from like compounds, by learned potentials and a fit to DFT's volumes"}, "ground_state": {"method": "r²SCAN+rVV10", "program": "dft", "energy_above_hull_meV_per_atom": 19, "magnetic_order": "none"}, "notes_on_the_results": {"notes": ["Every transition is moved up by 0.18 eV, which without the coupling would make the least direct gap 0.73 eV, as in HSE06. The coupling narrows r²SCAN's least direct gap by 0.37 eV, to 0.19 eV, which the shift makes 0.36 eV. It narrows r²SCAN's band gap by 0.24 eV, and the same change turns the 0.60 eV in HSE06 into 0.36 eV.", "Some polarisation reaches 1 per μm at 0.41 eV, and at 0.80 eV all of them do, a spread of 0.39 eV. By axis, it is first reached at 0.41 eV along a, 0.80 eV along b and 0.76 eV along c.", "Up to 7 eV, the mean ε₂, smoothed by 0.1 eV, has a peak of 14 at 4.1 eV.", "Light of 589 nm lies above the direct gap, so the index there is the real part of a complex one, which we haven't tested and which can change fast with the wavelength. The mean index doesn't rise from 656 nm to 486, where it is 3.71 and 3.53, so it has no Abbe number.", "Sunlight (AM1.5G) offers 67.4 mA/cm² above the band gap of 0.36 eV, of which a film 500 nm thick on a mirror, with no reflection at its front, absorbs 61.7. With only the radiative loss of a perfect absorber with that gap, a film's efficiency would be 7.1%.", "Without the coupling, by the same functional and shift, absorption would reach 1 per μm at 1.13 eV, which is 0.53 eV above its band gap of 0.60 eV; the spread between polarisations would be 0.86 eV; at 589 nm the absorption would be 4.3 per μm and the index 3.53; a film's efficiency would be 14.0%.", "The coupling could be strong enough here to have inverted the bands, which this crystal's symmetry wouldn't show. If it has, this isn't an ordinary insulator's spectrum.", "The remaining notes are on the crystal's structure and ground state.", "The crystal lies 19 meV per atom above another structure of this formula, one built by analogy with a form of Al₂Te₃, in space group P2_1/c."]}, "run_times": {"this_property": ["r²SCAN single point, 2 runs (5 atoms): 7 s (48 k-points) and 8 s (240 k-points) on 4 vCPUs.", "r²SCAN single point with band energies, 2 runs (5 atoms, 135 k-points): 6 s (bands at 8 k-points) and 18 s (bands at 136 k-points) on 4 vCPUs (AMD EPYC).", "HSE06 single point with band energies (5 atoms, 135 k-points, bands at 5 k-points): 47 s on 16 vCPUs (Intel Xeon).", "r²SCAN+SOC single point with band energies (5 atoms, 120 k-points, with a search for the band edges over many further k-points): 73 s on 16 vCPUs (Intel Xeon).", "r²SCAN+SOC ground state and band symmetries (5 atoms, 6×6×6 k-mesh): 31 s on 16 vCPUs (Intel Xeon).", "r²SCAN+SOC single point with independent-particle optics (5 atoms, 243 k-points, 6,561-point k-mesh for the optics, 62 empty bands): 19 min on 16 vCPUs (AMD EPYC).", "r²SCAN single point with independent-particle optics (5 atoms, 243 k-points, 6,561-point k-mesh for the optics, 31 empty bands): 4.3 min on 16 vCPUs (Intel Xeon).", "r²SCAN single point with independent-particle optics (5 atoms, 192 k-points, 31 empty bands, k·p interpolation between the k-points): 5.3 min on 4 vCPUs (Intel Xeon).", "Together these used 7.4 vCPU-hours."]}}